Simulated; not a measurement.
{"formula": "NbMo2O6", "space_group": "P4_2nm", "property": "band gap", "method": {"name": "HSE06, without phonons or spin–orbit coupling", "program": "dft", "known_error": "In our one test on a magnet of a 4d or 5d metal HSE06's gap was about 2 eV wider than the measured one, and in 44 magnetic insulators of 3d metals it missed by 0.7 eV on average."}, "notes": ["Those differ slightly, which adds to the error of any difference between the runs, and can by itself fail a check.", "HSE06's band edges were sought on its k-mesh, at points where the ground state's bands lie at or near their edges, and where its own levels pointed to a narrower gap. So a place that symmetry doesn't fix is usually taken from those bands, and is only rough.", "An atomic sphere holds only a third to three quarters of a 4d or 5d ion's spin.", "Coordinates of k are in the reciprocal axes of the conventional cell.", "The remaining notes are on the crystal's structure and ground state.", "The gap in r²SCAN+U may be too narrow, but a U on Mo or W can also open a gap in a crystal that is really a metal.", "r²SCAN+U can choose the wrong magnetic order, or give one to a crystal that really has none.", "With a U, an order of the d orbitals can distort a crystal far more than it really does."], "caution": "Some of these results are doubtful; see the notes after them.", "values": {"band_gap_eV": 0.98, "gap_type": "indirect", "valence_top_at": "R", "conduction_bottom_at": "Γ", "least_direct_gap_eV": 1.25, "least_direct_gap_at": "near k = (0.4, 0.2, 0.33)", "sizes_of_the_largest_moments_within_atomic_spheres_μB": {"Mo": 1.62}}, "structure": {"cell": {"a": 4.763, "c": 9.39}, "sites": [["Nb", "2a", 0, 0, 0], ["Mo", "2a", 0, 0, 0.3327], ["Mo", "2a", 0, 0, 0.6638], ["O", "4c", 0.1903, 0.1903, 0.1585], ["O", "4c", 0.2019, 0.2019, 0.8383], ["O", "4c", 0.2058, 0.2058, 0.4926]], "relaxed_in": "r²SCAN+U (U = 2.7 eV on Mo)", "starting_structure": "a calculated one from the Alexandria database"}, "ground_state": {"method": "r²SCAN+U", "program": "dft", "energy_above_hull_meV_per_atom": 10, "band_gap_eV": 0.83, "magnetic_order": "antiferromagnetic"}, "notes_on_the_results": {"notes": ["HSE06 can hold up moments and open a false gap in a compound of a 4d or 5d metal that is really a metal, as many ruthenates and molybdates are.", "The remaining notes are on the crystal's structure and ground state.", "The crystal's relaxation began in space group P4_2/mnm with 18 atoms in the primitive cell, and didn't keep that symmetry.", "A U works against bonds between atoms of Mo or W, and favours moments in their place: in our tests with r²SCAN, it removed the pairs of MoO₂'s measured structure, and took the real La₂Mo₂O₇ from 9 to 67 meV per atom above the hull. Here such atoms have moments and lie near enough to bond, so those moments, the structure and any gap may be false, and the crystal may seem more stable than it is."]}, "run_times": {"this_property": ["HSE06 single point with band energies (18 atoms, 75 k-points, bands at 5 k-points, spin-polarised): 87 s on 16 vCPUs (AMD EPYC).", "PBEsol+U single point, 2 runs (18 atoms, 18 k-points, spin-polarised): 13 to 14 s each on 4 vCPUs (AMD EPYC).", "PBEsol+U search for the lowest filling of the orbitals (18 atoms, 18 k-points, spin-polarised, light settings): 69 s on 4 vCPUs (AMD EPYC).", "HSE06 single point with band energies (18 atoms, 75 k-points, bands at 5 k-points, spin-polarised): 4.5 min on 16 vCPUs (AMD EPYC).", "Together these used 1.7 vCPU-hours."]}}